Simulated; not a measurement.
{"formula": "La3AgSiSe7", "space_group": "P6_3", "property": "large polarons", "method": {"name": "r²SCAN, by Fröhlich's model and Feynman's solution of it, from the band masses, the Born charges and the vibrations at Γ", "program": "dft", "known_error": "In our tests on six simple semiconductors and halides, the electrons' coupling lay within 20% of the value that follows from measurements in five (listed by Devreese, arXiv:cond-mat/0004497) and was half of it in CuCl (whose measured phonon we took from memory), and holes, edges of d or f bands and compounds of Pb, Bi or Po weren't tested."}, "notes": ["Spin–orbit coupling is left out. Where an edge is made of the levels of Se, other than s levels, it can change that carrier's mass severalfold, and the other values change with the mass.", "Masses are in electron masses, at the polar phonons' energy from each band edge, and α is the Fröhlich coupling. The model leaves out short-range forces, which can trap a carrier whatever its α.", "Here k is in the reciprocal vectors of the cell that is given.", "The remaining notes are on the crystal's structure and ground state.", "r²SCAN puts Cu's and Ag's filled d levels too high, so such a compound's gap is typically 0.6 to 1.1 eV too narrow, and can close."], "caution": "The crystal's structure or ground state is in some doubt; see the notes after the results.", "structure": {"cell": {"a": 10.9, "c": 6.103}, "sites": [["Ag", "2a", 0, 0, 0], ["La", "6c", 0.1247, 0.3578, 0.4606], ["Si", "2b", "1/3", "2/3", 0.8696], ["Se", "2b", "1/3", "2/3", 0.2381], ["Se", "6c", 0.0916, 0.266, 0.9745], ["Se", "6c", 0.1125, 0.5884, 0.7249]], "relaxed_in": "r²SCAN", "starting_structure": "a measured one from the Crystallography Open Database"}, "values": {"electron_frohlich_coupling": 1.68, "electron_polaron_binding_meV": 40, "electron_polaron_mass_m_e": 1.3, "hole_frohlich_coupling": 1.74, "hole_polaron_binding_meV": 41, "hole_polaron_mass_m_e": 1.5, "mean_longitudinal_polar_phonon_meV": 23}, "ground_state": {"method": "r²SCAN", "program": "dft", "energy_above_hull_meV_per_atom": 0, "magnetic_order": "none"}, "notes_on_the_results": {"notes": ["ε∞ is 7.49 and ε₀ is 15.7, and 1/ε∞ − 1/ε₀, as a mean over directions, is 0.0699. The longitudinal polar modes that screen most lie between 17 and 49 meV.", "Electrons, at K: the conductivity mass is 0.97, and α uses ⟨√m⟩² = 0.95. Summed over the polar modes, α is 1.68, and with a mean phonon of 23 meV the length √(ħ/2mω) is 13.2 Å. The polaron is bound by 39.7 meV, and its mass is 1.3.", "Holes, at a point near k = (0, 0, 0.14): the conductivity mass is 1.0, and α uses ⟨√m⟩² = 1.0. Summed over the polar modes, α is 1.74, and with a mean phonon of 23 meV the length √(ħ/2mω) is 12.9 Å. The polaron is bound by 40.9 meV, and its mass is 1.5. By direction and band, the masses run from about 0.71 to 2.4 or more, so one mass stands for them only roughly.", "Each band within 0.12 eV of an edge is calculated out to 0.4 Å⁻¹ from it, and interpolated smoothly between the calculated directions. The conductivity mass is from the carriers' mean squared speed in those bands, by Boltzmann's weights. Their kT is set to two fifths of the phonons' energy, so that a parabolic band's current would be carried at that energy.", "For the coupling and the range of masses, a band is taken as a parabola in each direction, which understates α and the polaron's mass where it flattens further out. Where it doesn't reach the phonons' energy, the parabola is fitted where it comes nearest to that, and is rough. In the coupling, a split-off band counts by its Boltzmann factor at 300 K, or is left out if it's over 0.04 eV away and flat in some direction. A polaron's mass is the conductivity mass times the factor that Feynman's whole solution gives for the ellipsoid that best fits its band.", "The remaining notes are on the crystal's structure and ground state.", "Its volume ends 8% larger than in the measured structure from which it began, which is beyond the usual error."]}, "run_times": {"this_property": ["r²SCAN DFPT Γ-point phonons, permittivity and Born charges with their ground state (24 atoms, 45 k-points, further k-points of its own for the field's response): 3.1 min on 16 vCPUs (AMD EPYC).", "r²SCAN single point with band energies, 2 runs (24 atoms, 36 k-points): 86 s (bands at 64 k-points) and 87 s (bands at 71 k-points) on 16 vCPUs (Intel Xeon).", "r²SCAN single point with band energies, 2 runs (24 atoms, 36 k-points, bands at 1 k-point): 59 to 79 s each on 4 vCPUs (Intel Xeon).", "Together these used 1.8 vCPU-hours."]}}